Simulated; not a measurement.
{"formula": "ZrSn2F8", "space_group": "C2/m", "property": "electric field gradients and quadrupole couplings", "method": {"name": "r²SCAN+rVV10", "program": "dft", "known_error": "In our tests on 74 crystals, 83 quadrupole couplings of various elements lay typically 10% from the measured ones, and within 25% four times in five, though small ones can be far off."}, "notes": ["The gradients are for atoms at rest. Vzz is the tensor's principal value of largest size. A coupling is the size of eQVzz/h, for the isotope's tabulated quadrupole moment Q (Stone, IAEA, INDC(NDS)-0833, 2021). A site's number counts its element's sites in the structure's order.", "Spin–orbit coupling is left out, which can move the gradients at and beside Sn. In our tests it moved some heavy elements' by next to nothing, and Bi's in Bi₂Se₃ by over half.", "The remaining notes are on the crystal's structure and ground state.", "The gap of a halide in r²SCAN+rVV10 is typically 25 to 35% too narrow, by our tests."], "values": {"sites": {"Zr": {"Vzz_1e21_V_per_m2": 2.04, "asymmetry": 0.49, "Vzz_axis": "at 48° to its shortest bond (to F)", "isotope": "91Zr", "quadrupole_coupling_size_MHz": 8.69, "highest_NQR_line_MHz": 2.5}, "Sn": {"Vzz_1e21_V_per_m2": -23.4, "asymmetry": 0.17}, "F1": {"Vzz_1e21_V_per_m2": 5.86, "asymmetry": 0.08}, "F2": {"Vzz_1e21_V_per_m2": 7.8, "asymmetry": 0.38}, "F3": {"Vzz_1e21_V_per_m2": 5.3, "asymmetry": 0.29}}}, "structure": {"cell": {"a": 9.397, "b": 7.464, "c": 5.443, "beta": 105.57}, "sites": [["Zr", "2a", 0, 0, 0], ["Sn", "4i", 0.3627, 0, 0.6983], ["F", "4i", 0.1258, 0, 0.7521], ["F", "4i", 0.392, 0, 0.0919], ["F", "8j", 0.1265, 0.1933, 0.2102]], "relaxed_in": "r²SCAN+rVV10", "starting_structure": "a calculated one from the Alexandria database"}, "ground_state": {"method": "r²SCAN+rVV10", "program": "dft", "energy_above_hull_meV_per_atom": 50, "magnetic_order": "none"}, "run_times": {"this_property": ["r²SCAN+rVV10 single point with electric field gradients (11 atoms, 216 k-points): 7 s on 16 vCPUs (AMD EPYC)."]}}